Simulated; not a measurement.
{"formula": "SrPd4As6", "space_group": "C2/c", "property": "band gap", "method": {"name": "HSE06, without phonons or spin–orbit coupling, but for the values that name the coupling", "program": "dft", "known_error": "In our tests on nine compounds of Pd, Pt or Ir without moments, none an oxide, fluoride or chloride, HSE06 missed the measured gap by 0.3 eV on average, either way."}, "notes": ["HSE06's band edges were sought on its k-mesh, at points where the ground state's bands lie at or near their edges, and where its own levels pointed to a narrower gap. So a place that symmetry doesn't fix is usually taken from those bands, and is only rough.", "The change that spin–orbit coupling makes to the gap is from HSE06 made self-consistent with it.", "Coordinates of k are in the reciprocal axes of the conventional cell."], "caution": "Some of these results are doubtful; see the notes after them.", "structure": {"cell": {"a": 8.664, "b": 8.393, "c": 11.989, "beta": 90.9}, "sites": [["Sr", "4e", 0, 0.1225, 0.25], ["Pd", "4a", 0, 0, 0], ["Pd", "4b", 0, 0.5, 0], ["Pd", "8f", 0.2055, 0.2012, 0.7506], ["As", "8f", 0.1171, 0.4766, 0.6923], ["As", "8f", 0.1299, 0.2457, 0.9474], ["As", "8f", 0.2494, 0.3725, 0.4447]], "relaxed_in": "r²SCAN", "starting_structure": "a guess, made by putting other elements into another crystal's structure, and relaxing or resizing it with learned potentials"}, "values": {"band_gap_eV": 0.06, "gap_type": "indirect", "valence_top_at": "near k = (0.67, 0.01, −0.12)", "conduction_bottom_at": "near k = (0.5, 0, 0)", "least_direct_gap_eV": 0.14, "least_direct_gap_at": "near k = (0.64, 0, −0.1)", "band_gap_with_spin_orbit_eV": 0.05, "least_direct_gap_with_spin_orbit_eV": 0.15}, "ground_state": {"method": "r²SCAN", "program": "dft", "energy_above_hull_meV_per_atom": 0, "band_gap_eV": 0.0, "magnetic_order": "none"}, "notes_on_the_results": {"notes": ["At their nearest, the two edges' k-points lie 0.14 Å⁻¹ apart.", "In so narrow a gap the coupling may have inverted the bands, which this calculation doesn't check.", "The remaining notes are on the crystal's structure and ground state.", "The ground state's bands, in r²SCAN, touch or overlap only slightly, and that functional can close a real gap."]}, "run_times": {"this_property": ["HSE06 single point with band energies, 5 runs (22 atoms, 48 k-points): from 46 s to 2.7 min (both of those: bands at 15 k-points) on 32 vCPUs, summing to 11 min.", "HSE06 single point with band energies, 3 runs (22 atoms, 8 k-points): from 39 s (bands at 14 k-points) to 66 s (bands at 15 k-points) on 16 vCPUs, summing to 2.7 min.", "r²SCAN+SOC single point with band energies (22 atoms, 72 k-points, with a search for the band edges over many further k-points): 99 s on 16 vCPUs (Intel Xeon).", "HSE06+SOC single point with band energies, 3 runs (22 atoms, 48 k-points): from 55 min (bands at 4 k-points) to 87 min (bands at 14 k-points) on 8 vCPUs (Intel Xeon), summing to 3.7 h.", "Together these used 37 vCPU-hours."]}}